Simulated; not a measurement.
{"formula": "C", "space_group": "P6_3/mmc", "property": "relaxed structure and ground state", "method": {"name": "r²SCANh", "program": "dft", "in_general": "The crystal is relaxed with density functional theory in a plane-wave PAW code, using r²SCANh, a hybrid of r²SCAN with a tenth of exact exchange, with spin. DFT starts from a learned potential's guess (PET-MAD or PET-OMat) where that lies near the starting structure, and from the starting structure too where the guess goes far. A few collinear magnetic orders are tried wherever a moment survives, and the relaxation keeps the starting symmetry unless such an order lowers it. All this is at 0 K, for perfectly ordered crystals, without zero-point energy, spin–orbit coupling, a Hubbard U or long-range dispersion forces. Here r²SCAN relaxes each crystal first and searches its magnetic orders. r²SCANh then relaxes it again on a coarser k-mesh, and its energy is corrected to the usual mesh by the change that r²SCAN shows between the two. That leaves an error of about 2 meV per atom in an insulator, and up to 20 in a metal. Where both functionals give a crystal no moments and a gap of over 0.15 eV, and r²SCAN shows that the coarser mesh displaces its structure, that is corrected in the same way."}, "caution": "Some of these results are doubtful; see the notes after them.", "structure": {"cell": {"a": 2.451, "c": 7.09}, "sites": [["C", "2b", 0, 0, 0.25], ["C", "2c", "1/3", "2/3", 0.25]], "relaxed_in": "r²SCANh", "starting_structure": "a measured one from the Crystallography Open Database", "before_relaxation": {"space_group": "P6_3/mmc", "cell": {"a": 2.464, "c": 6.711}, "sites": [["C", "2b", 0, 0, 0.25], ["C", "2c", "1/3", "2/3", 0.25]]}}, "values": {"volume_Å3_per_atom": 9.22, "density_g_per_cm3": 2.16, "formation_energy_eV_per_atom": 0.0, "magnetic_order": "none"}, "measured": ["Measured at an unlisted temperature: a = 2.464 Å and c = 6.711 Å (Trucano and Chen, Nature, 1975; COD 9011577). The relaxed volume is 4.5% larger."], "notes_on_the_results": {"notes": ["Relaxed C: space group P6_3/mmc, 4 atoms in the primitive cell, 9.22 Å³ per atom, 2.16 g/cm³", "Neighbours: C1 has 3 C at 1.41 Å. C2 has 3 C at 1.41 Å.", "The strongest bonds, judged by their lengths, form layers, and the shortest contact between those is C–C at 3.54 Å.", "DFT ends in this structure both from the starting structure and from a learned potential's guess.", "Formation energy: 0.000 eV per atom, from graphite (space group P6_3/mmc).", "Magnetism: no moments.", "r²SCAN had relaxed the crystal to 9.22 Å³ per atom.", "Band gap (r²SCANh): not settled. The run ends with no gap, but an unscreened hybrid keeps a slight overlap of bands that its start had, so a gap of a few tenths of an eV isn't ruled out."]}, "run_times": {"this_calculation": ["r²SCAN single point, 4 runs (4 atoms): from 1 s (845 k-points) to 3 s (7,290 k-points) on 4 vCPUs (AMD EPYC), summing to 10 s.", "r²SCAN relaxation, 4 runs (4 atoms): from 2 s (192 k-points, 4 steps) to 8 s (1,125 k-points, 10 steps) on 4 vCPUs (AMD EPYC), summing to 17 s.", "r²SCAN relaxation (4 atoms, 7,290 k-points, 5 steps): 7 s on 16 vCPUs (Intel Xeon).", "r²SCANh relaxation (4 atoms, 845 k-points, 4 steps): 65 s on 16 vCPUs (AMD EPYC).", "r²SCAN single point with band energies, 4 runs (4 atoms, 1,536 k-points): from 1 s (bands at 8 k-points) to 5 s (bands at 1,314 k-points) on 4 vCPUs (AMD EPYC), summing to 9 s.", "r²SCANh single point (4 atoms, 484 k-points): 2 s on 16 vCPUs (AMD EPYC).", "r²SCANh single point with band energies (4 atoms, 484 k-points, bands at 2 k-points): 8 s on 16 vCPUs (AMD EPYC).", "Together these used 24 vCPU-minutes."]}}